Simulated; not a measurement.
{"formula": "BaCaHgSb2", "space_group": "Cmc2_1", "property": "orbital make-up of the electronic states", "method": {"name": "r²SCAN+rVV10, with Löwdin's projections of the states", "program": "our DFT code", "known_error": "In our tests on 61 crystals, our DFT code and VASP agreed within 0.05 eV on a centre and 1 point on a share nine times in ten, but another choice of orbitals often changes a share by 10 to 60% of itself, and typically moves a centre by 0.1 eV, or by 0.3 for an early metal's d and 0.7 for a metal's p."}, "notes": ["Our DFT code projects the states on free atoms' orbitals, made orthogonal by Löwdin's method, and our own script averages over energy, so counts and shares are approximate.", "A shell's centre is the mean energy of the middle 80% of its filled states, over all its element's atoms, and its marks are the means around their 10% and 90% points. Its count includes its share of the bonds, so a formally empty shell has one too.", "Energies are from the valence-band top, and states are counted down to −17 eV. A shell may have gaps between its marks, so its centre is a mean and needn't be a level. Weight in a distant band can pull a mark far out, and the centre too.", "The shares of the highest filled and the lowest empty state are means over any states that are degenerate with them. Those within 0.3 eV can differ, since a flatter band nearby can outweigh that state.", "The rest of the states lies in shells that aren't named, such as most elements' outer s, or in no orbital, as between the atoms. Most metals' empty p shells aren't projected on, so their neighbours' counts and shares take in part of that weight.", "The empty d shells of Ba and Ca are projected on for the shares, and not for the counts.", "The d shells of Ba and Ca are wide enough to take in part of the neighbours' states, so their weight in the filled states can be too high.", "These states are calculated without spin–orbit coupling, which would split Ba 5p, Hg 5d and Sb 5p, and could mix or swap the make-up of the band edges.", "The remaining notes are on the crystal's structure and ground state.", "The ground state's two gaps alone don't show whether spin–orbit coupling has inverted the bands.", "With spin–orbit coupling a gap in r²SCAN+rVV10 is usually too narrow, unless the bands are inverted, so it needn't be nearer the real one than the gap without."], "caution": "The crystal's structure or ground state is in some doubt; see the notes after the results.", "structure": {"cell": {"a": 4.717, "b": 18.631, "c": 7.409}, "sites": [["Ba", "4a", 0, 0.1978, 0], ["Ca", "4a", 0, 0.0182, 0.307], ["Hg", "4a", 0, 0.4035, 0.1466], ["Sb", "4a", 0, 0.1658, 0.5167], ["Sb", "4a", 0, 0.4406, 0.5311]], "relaxed_in": "r²SCAN+rVV10", "starting_structure": "a calculated one from the Open Quantum Materials Database"}, "values": {"filled_shells": {"Ba 5p": {"electrons_per_atom": 6.0, "centre_eV": -13.96, "lower_mark_eV": -14.1, "upper_mark_eV": -13.7}, "Hg 5d": {"electrons_per_atom": 9.9, "centre_eV": -7.56, "lower_mark_eV": -8.2, "upper_mark_eV": -7.1}, "Sb 5s": {"electrons_per_atom": 1.8, "centre_eV": -9.1, "lower_mark_eV": -9.9, "upper_mark_eV": -5.9}, "Sb 5p": {"electrons_per_atom": 4.7, "centre_eV": -1.99, "lower_mark_eV": -4.7, "upper_mark_eV": -0.9}}, "shares_within_0.3_eV_of_the_valence_band_top_percent": {"Sb 5p": 82, "Ba 5d": 6, "Ca 3d": 5, "Hg 5d": 3, "the rest": 4}, "shares_within_0.3_eV_of_the_conduction_band_bottom_percent": {"Ba 5d": 25, "Ca 3d": 24, "Sb 5p": 21, "Sb 5s": 3, "Hg 5d": 1, "the rest": 25}, "shares_of_the_highest_filled_state_percent": {"Sb 5p": 90, "Hg 5d": 4, "Ba 5d": 2, "Ca 3d": 1, "the rest": 3}, "shares_of_the_lowest_empty_state_percent": {"Sb 5p": 22, "Ca 3d": 21, "Ba 5d": 15, "Sb 5s": 9, "Hg 5d": 1, "the rest": 33}}, "ground_state": {"method": "r²SCAN+rVV10", "program": "our DFT code", "energy_above_hull_meV_per_atom": 0, "magnetic_order": "none"}, "notes_on_the_results": {"notes": ["The highest energy at which Ba 5p holds most of the states is −13.82 eV, and the next band begins 3.45 eV above that.", "The remaining notes are on the crystal's structure and ground state.", "In r²SCAN+rVV10, a gap as narrow as this crystal's is often half the real one, or less."]}, "run_times": {"this_property": ["Our DFT code, r²SCAN+rVV10 single point with density of states, 2 runs (10 atoms, 196 k-points, 1,152-point k-mesh for the density of states): 2.0 to 2.5 min each on 16 vCPUs (Intel Xeon).", "Of these, the runs added for the analysis of the shells (methods run: r²SCAN+rVV10) used 33 vCPU-minutes.", "Of these, the runs added for the analysis of the band edges (methods run: r²SCAN+rVV10) used 40 vCPU-minutes.", "A calculation may also rest on runs that weren't added for it."]}}